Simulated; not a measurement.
{"formula": "ErTiSi", "space_group": "P4/nmm", "property": "optical response and colour of a metal", "method": {"name": "r²SCAN", "program": "our DFT code", "known_error": "In our tests on 21 metals, its reflectance near 633 nm missed the measured one by 4 percentage points in the median, but by 19 to 28 in copper, TiN and AuAl₂, and in an earlier test by 38 in VN."}, "notes": ["The spectrum is that of independent particles, without local fields or spin–orbit coupling. The free electrons' damping isn't calculated, but taken as 0.1 eV. The transitions between bands are smeared by 0.1 eV, and their lifetimes, which would smooth peaks and dips, are left out.", "A reflectance is a flat surface's at normal incidence, and the colour is that of its mirror reflection in daylight. They and ε are means over polarisations. The film is free-standing and has that mean ε, and the sunlight is AM1.5G. The sphere is far smaller than the wavelength, and a value for a range is a mean over photon energy. The dip is the lowest clear local minimum from 390 to 750 nm, and its place is only rough.", "These are the figures of the magnetic order that is given, and can change much with that order. The plasma energy and colour can be far off if the moments are false. The 4f electrons of Er are held in the core, so every transition from or to them is missing.", "The lowest plasmon is taken as the first energy at which ε₁ rises through zero with an ε₂ under 2, or under 5 if that zero is sharp. The strongest peak of energy loss can lie far higher. Over 8 eV ε₁ often grazes zero, so the plasmon can be many eV wide, and another zero could have counted. Its energy hasn't been tested against measurement.", "The remaining notes are on the crystal's structure and ground state.", "Er is calculated as trivalent, with its 4f electrons held in the core, so their moment and levels are left out. Its PAW file is pslibrary's, regenerated with an added f projector that was set by agreement with VASP.", "r²SCAN can give a metal moments that are too large, or that the real one lacks, and can choose the wrong order."], "structure": {"origin_choice": 2, "cell": {"a": 3.993, "c": 7.561}, "sites": [["Er", "2c", 0.25, 0.25, 0.3481], ["Ti", "2a", 0.75, 0.25, 0], ["Si", "2c", 0.25, 0.25, 0.7588]], "relaxed_in": "r²SCAN", "starting_structure": "a calculated one from the Materials Project"}, "values": {"unscreened_plasma_energy_of_free_electrons_eV": 2.83, "least_unscreened_plasma_energy_over_polarisations_eV": 1.75, "polarisation_of_plasmon_and_onset": "across c", "lowest_plasmon_eV": 15.73, "interband_onset_eV": null, "reflectance_percent": {"450 nm": 53, "550 nm": 47, "633 nm": 47, "650 nm": 46}, "permittivity_at_633_nm": {"ε1": 11, "ε2": 19}, "dip_in_reflectance": {"wavelength_nm": 720, "reflectance_percent": 41}, "interband_ε2": {"0.5 eV": 20, "0.75 eV": 20, "1 eV": 19, "1.25 eV": 24, "1.5 eV": 17, "2 eV": 19, "3 eV": 13, "5 eV": 6.4}, "colour_CIELAB": {"L*": 75, "a*": 2, "b*": -4, "C*": 4}, "sunlight_absorbed_by_an_opaque_piece_percent": 51, "daylight_through_a_10_nm_film_percent": 24, "width_of_hyperbolic_range_eV": 0.0, "absorption_of_a_small_sphere_in_water_um2_per_um3": {"400 to 700 nm": 14, "700 to 1350 nm": 5.7}, "mean_interband_ε2_from_800_to_2500_nm": 20}, "ground_state": {"method": "r²SCAN", "program": "our DFT code", "energy_above_hull_meV_per_atom": 0, "magnetic_order_without_4f_moments": "ferromagnetic"}, "notes_on_the_results": {"notes": ["The free electrons' plasma energy is 2.83 eV (3.2 across c and 1.8 along c). The plasmon is given for light polarised across c, where the crystal conducts best. That polarisation's ε₁ first rises through zero at 0.63 eV, but with an ε₂ of 23 that is too damped to count as a plasmon. The lowest zero that is sharp, or has little loss, is the plasmon at 15.73 eV.", "Up to 8 eV, the mean ε₂ of the transitions between bands has local peaks of 24 at 1.2 eV, 20 at 2.1 eV and 9.1 at 7.0 eV. For light polarised across c, the ε₂ of the transitions between bands is already over 1 at 0.3 eV, the lowest energy that is looked at, so no onset is given. A clear window, in which it stays under 1 just above the plasmon, is looked for only where the plasmon lies under 5 eV.", "At 633 nm, depending on the polarisation, it reflects 49% across c and 44% along c, a contrast of 5 points.", "Between 0.5 and 5 eV, a small sphere of it in water absorbs with its most prominent peak at 1.64 eV, where its cross-section for each volume is 8.8 μm² per μm³ and ε is −0.15 + 14i for the polarisation that absorbs most. By 5 eV that cross-section has risen further, to 53. The sphere's plasmon needs ε₁ near −3.5 and a small ε₂.", "From 4.45 eV to 5.02 eV, ε₁ is negative for one polarisation and positive for another, and that is the widest of several such stretches. But to count as hyperbolic it has to be larger in size than ε₂ in both, and no such range is 0.05 eV wide. Within that stretch it comes nearest at 4.60 eV, where ε is −0.59 + 8.0i across c and 1.8 + 5.9i along c."]}, "run_times": {"this_property": ["Our DFT code, r²SCAN single point with independent-particle optics (6 atoms, 784 k-points, 56 empty bands, spin-polarised): 25 min on 4 vCPUs (AMD EPYC)."]}}